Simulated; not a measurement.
{"formula": "HgCd2S3", "space_group": "Cmc2_1", "property": "lattice thermal conductivity", "of": {"temperature_K": 600}, "method": {"name": "the phonons' Boltzmann equation with three-phonon, four-phonon and isotope scattering, and wave-like tunnelling between branches, on forces from r²SCAN+rVV10", "program": "The DFT code, phono3py 4.13 and FourPhonon 1.3, with our own scripts for the force constants", "known_error": "In our tests near 300 K, some in PBEsol, crystals that were too anharmonic for this method or had imaginary modes came out at 0.3 to 4 times the measured value."}, "notes": ["Hg and Cd are ordered here on sites with like surroundings, over which a real sample may mix them at random. The conductivity is the ordered model's. Scattering by disorder is left out, so the disordered alloy's may be several times lower, above all where it mixes unlike masses.", "Wavevectors q are in the reciprocal axes of the conventional cell.", "The values leave out spin–orbit coupling.", "The remaining notes are on the crystal's structure and ground state.", "Without spin–orbit coupling, a narrow gap in r²SCAN+rVV10 of a compound of Sb, Te, Hg or Tl can be too wide as well as too narrow."], "caution": "Some of these results are doubtful; see the notes after them.", "values": {"conductivity_W_per_m_K": null}, "structure": {"cell": {"a": 12.447, "b": 7.189, "c": 6.767}, "sites": [["Hg", "4a", 0, 0.1678, 0], ["Cd", "8b", 0.1669, 0.3331, 0.4997], ["S", "4a", 0, 0.1683, 0.6216], ["S", "8b", 0.1679, 0.3351, 0.125]], "relaxed_in": "r²SCAN+rVV10", "starting_structure": "a calculated one from the Alexandria database"}, "ground_state": {"method": "r²SCAN+rVV10", "program": "dft", "energy_above_hull_meV_per_atom": 17, "magnetic_order": "none"}, "notes_on_the_results": {"notes": ["The conductivity isn't settled, since in displacements as large as thermal motion's at 600 K the cubic forces are 35.4% of the harmonic ones, and we trust force constants of the lattice at rest only up to 30%. The fitted force constants give no imaginary phonon.", "Its phonons' widths are on average 8.3% of their frequencies, where we trust this perturbation theory only up to 8%. Without four-phonon scattering, whose calculated rates are unsure once they are so high, the mean width would be 3.6%. The solution itself came to 0.62 W/(m K), as a mean over directions. That and the figures below may be far off, and count as no values. In our tests, crystals that were too anharmonic mostly came out at 0.4 to 0.9 times their measured conductivities, but CuI at 4 times. The force constants were fitted to the forces in 118 randomly displaced supercells, with Born charges found by perturbation theory with r²SCAN.", "By direction, the solution came to 0.60 W/(m K) along a, 0.58 along b and 0.68 along c.", "The heat capacity is 1.61 MJ/(m³ K). In displacements as large as classical thermal motion's, the cubic forces are 35% of the harmonic ones. The strongest bonds set that figure, which says little of a loosely held atom. Over all the modes, most of which carry little heat, the phonons' widths are on average 8.3% of their frequencies, and would be 3.6% without four-phonon scattering. Four-phonon collisions make 44% of the scattering of those that carry the heat.", "Half of the heat is carried by phonons below 36 cm⁻¹, and nine tenths below 103, in a spectrum that reaches 300 and whose widest gap runs from 131 to 210. Half is carried by free paths of over 4.5 nm, in modes that hold 1.2% of the heat capacity. Half is carried by phonons that are faster than 1.4 km/s, and half by those that live longer than 2.8 ps. These medians follow whichever modes still carry the heat, so more scattering can raise them.", "By frequency, in steps of 20 cm⁻¹ from zero, the shares of the heat are 38, 14, 13, 12, 12 and 7%, with 4% above 120. By branch, counted from the lowest at each wavevector, the first 6 carry 18, 21, 9, 1, 2 and 2%, and the other 30 together 47%.", "These are the 8 modes with the largest shares of the heat on this mesh of 810 wavevectors, each with its number of equivalent wavevectors, its frequency, speed and lifetime, and their joint share: branch 1 at q = (1/5, 0, 0), ×2, 8 cm⁻¹, 1.5 km/s, 90 ps, 2.9%; branch 2 at q = (0, 1/9, 0), ×2, 8 cm⁻¹, 1.6 km/s, 82 ps, 2.6%; branch 3 at q = (0, 1/9, 0), ×2, 19 cm⁻¹, 3.7 km/s, 14 ps, 2.5%; branch 2 at q = (0, 1/9, 1/9), ×4, 14 cm⁻¹, 2.3 km/s, 18 ps, 2.4%; branch 2 at q = (1/5, 0, 0), ×2, 8 cm⁻¹, 1.6 km/s, 65 ps, 2.3%; branch 2 at q = (1/5, 0, 1/9), ×4, 14 cm⁻¹, 2.4 km/s, 15 ps, 2.2%; branch 1 at q = (1/5, 1/9, 1/9), ×8, 13 cm⁻¹, 1.9 km/s, 13 ps, 1.9%; branch 2 at q = (1/5, 1/9, 0), ×4, 12 cm⁻¹, 1.4 km/s, 37 ps, 1.8%. The modes nearest Γ also stand for the longer waves that the mesh misses, so their shares, and those of the lowest frequencies, depend on the mesh. The four-phonon rates are sampled at random, so the lifetime and share of a mode that is scattered mostly that way can be far off.", "It would be 100% higher without four-phonon scattering, the same with one isotope of each element, and 1% lower by relaxation times, which treat every collision as resisting the flow. The rise without four-phonon scattering is more than those collisions' share suggests, partly since it rests on modes with little other scattering, which are sampled coarsely. Tunnelling between modes gives 28% of it, or 0.17 W/(m K), which is left out of the shares of the heat above. Our own correction for the longest sound waves, which phono3py's mesh samples poorly, gives 9% of the conductivity. In grains of 100 nm, whose walls scatter every phonon, it is 0.54 W/(m K), or 87% as much. Of the heat in those grains, tunnelling aside, half is carried below 48 cm⁻¹ and nine tenths below 106, and the lowest three branches carry 39%. With the bulk crystal's tunnelling, the conductivity within such a grain is 0.52 W/(m K) along a, 0.50 along b and 0.61 along c. Tunnelling isn't calculated again for the mean values without four-phonon scattering, with one isotope of each element and in grains, but is held at 0.17 W/(m K).", "By the fitted force constants, the lowest optical mode at Γ is 28 cm⁻¹, moving the atoms mostly along b, with 70% of its kinetic energy on Hg and 21% on Cd; and the lowest mode of the waves that double the cell, at q = (0, 0, 1/2), is 23 cm⁻¹, with 78% of its kinetic energy on Hg and 13% on Cd. Under 40 cm⁻¹ the fit can be off by tens of cm⁻¹, and can hide a weak instability.", "At 600 K its phonons are strongly damped. Heat then also shifts their frequencies, which is left out, and can change the value by a third or more.", "A separate calculation of its harmonic spectrum, by frozen waves, found no imaginary mode at its own wavevectors."]}, "run_times": {"this_property": ["Drawing of randomly displaced supercells: 2 s on 4 vCPUs (AMD EPYC).", "r²SCAN+rVV10 single point, 122 runs: from 9 s (36 atoms, 2×2×2 k-mesh) to 75 s (60 atoms, 16 k-points) on 16 vCPUs, summing to 39 min.", "r²SCAN DFPT permittivity and Born charges with their ground state (12 atoms, 96 k-points, 336-point k-mesh for the density and further k-points of its own for the field's response): 2.5 min on 16 vCPUs (AMD EPYC).", "phono3py and FourPhonon, phonon Boltzmann transport with three-phonon scattering and randomly sampled four-phonon processes, after a fit of force constants to given forces (12 atoms, 810 three-phonon q-points): 3.3 min on 16 vCPUs (AMD EPYC).", "Together these used 12 vCPU-hours."]}}